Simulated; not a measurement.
{"formula": "CeRu4Sb12", "space_group": "Im-3", "property": "relaxed structure and ground state", "method": {"name": "RPBE", "program": "dft", "in_general": "The crystal is relaxed with density functional theory in a plane-wave PAW code, using RPBE, a GGA functional, with spin. DFT starts from a learned potential's guess (PET-MAD or PET-OMat) where that lies near the starting structure, and from the starting structure too where the guess goes far. A few collinear magnetic orders are tried wherever a moment survives, and the relaxation keeps the starting symmetry unless such an order lowers it. All this is at 0 K, for perfectly ordered crystals, without zero-point energy, spin–orbit coupling, a Hubbard U or long-range dispersion forces."}, "notes": ["Ce's 4f electrons are in the valence. Functionals often place such levels poorly, and we haven't tested RPBE on them."], "caution": "Some of these results are doubtful; see the notes after them.", "structure": {"cell": {"a": 9.439}, "sites": [["Ce", "2a", 0, 0, 0], ["Ru", "8c", 0.25, 0.25, 0.25], ["Sb", "24g", 0, 0.1579, 0.339]], "relaxed_in": "RPBE", "starting_structure": "a calculated one from the Materials Project", "before_relaxation": {"space_group": "Im-3", "cell": {"a": 9.377}, "sites": [["Ce", "2a", 0, 0, 0], ["Ru", "8c", 0.25, 0.25, 0.25], ["Sb", "24g", 0, 0.158, 0.3383]]}}, "values": {"volume_Å3_per_atom": 24.73, "density_g_per_cm3": 7.92, "formation_energy_eV_per_atom": -0.309, "band_gap_eV": 0.1, "least_direct_gap_eV": 0.1, "magnetic_order": "antiferromagnetic", "net_spin_moment_μB_per_formula_unit": 0.0, "largest_atomic_spin_moment_μB": 0.77}, "notes_on_the_results": {"notes": ["Relaxed CeRu₄Sb₁₂: space group Im-3, 17 atoms in the primitive cell, 24.73 Å³ per atom, 7.92 g/cm³", "Neighbours: Ce has 12 Sb at 3.53 Å [distorted icosahedron]. Ru has 6 Sb at 2.65 Å [octahedron, angles 85 to 95°]. Sb has 2 Ru at 2.65 Å (126° apart), 2 Sb at 2.98 and 3.04 Å and 1 Ce at 3.53 Å.", "Formation energy: −0.309 eV per atom, from fcc Ce (space group Fm-3m), hcp Ru (space group P6_3/mmc) and rhombohedral Sb (space group R-3m).", "Magnetism: undecided, since the states that were compared may fill their orbitals differently. The results here are for the one that ends lowest, which is antiferromagnetic, with no net moment. Spins are opposed in all of the Ce–Ce pairs at 8.17 Å and in none at 9.44 Å. The spins form alternating (100) layers, 4.7 Å apart. The moments within atomic spheres, whose radii are about 0.4 of each atom's shortest bond and so grow with it, are Ce ±0.77 μB.", "This is the lowest state found from four collinear starts. On the structure relaxed from parallel spins, rougher runs with fewer k-points give the states these energies in meV per Ce, by the share of Ce–Ce pairs that are opposed: this order (all at 8.17 Å), −14.6; half at 8.17 Å, −13.6; parallel on Ce, −8.8; no moments, 0. With the full k-points, and relaxed only where that promised a gain, this state lies 18.4 meV per Ce below the state whose large Ce spins are parallel.", "In our runs on such 4f spins, the parallel order and the best opposed one mostly lie within a few meV, so a difference this large probably comes from another filling of the 4f orbitals. It isn't counted as a coupling of the spins, and the order is in doubt.", "Band gap (RPBE): 0.10 eV, direct. That is in the zone of the magnetic cell, which is twice as large as the crystal's primitive cell and folds its bands."], "on_the_method": {"caveats": ["In our runs on such 4f spins, the parallel order and the best opposed one mostly lie within a few meV, so a difference this large probably comes from another filling of the 4f orbitals. It isn't counted as a coupling of the spins, and the order is in doubt."]}}, "run_times": {"this_calculation": ["RPBE single point, 9 runs: from 6 s (17 atoms, 3×3×3 k-mesh, light settings) to 1.8 min (17 atoms, 6×6×6 k-mesh, spin-polarised) on 4 vCPUs, summing to 6.5 min.", "RPBE single point, 7 runs (spin-polarised): from 37 s (34 atoms, 16 k-points, light settings) to 6.6 min (34 atoms, 54 k-points) on 16 vCPUs, summing to 19 min.", "RPBE relaxation, 5 runs (spin-polarised): from 46 s (34 atoms, 54 k-points, 2 steps) to 15 min (34 atoms, 54 k-points, 5 steps) on 16 vCPUs, summing to 21 min.", "RPBE single point with band energies, 4 runs (34 atoms, 54 k-points, spin-polarised): from 98 s to 4.9 min (both of those: bands at 21 k-points) on 16 vCPUs, summing to 14 min.", "Together these used 15 vCPU-hours."]}}